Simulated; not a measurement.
{"series": "Capture at the (+5/+4) level of defects on a site of N in wurtzite AlN", "what_changes": "the atom that is put in", "about": "These values are gathered from the members' own records, and the series may have further members that aren't given here. A pair of members is compared in the methods that have both. The methods disagree on it if two put it in opposite orders, each by more than any stated margin, and it's otherwise too close to tell if one is within that margin. Signs are counted likewise. A percentage is null where the mean size is within the margin. Agreement between methods doesn't show that they're right.", "quantities": [{"quantity": "the level above the valence band, in eV", "methods_and_checks": ["DFT, in supercells of 120 to 224 sites, with the screened hybrid HSE06, r²SCAN with 1/ε∞ of exact exchange (DD-r²SCAN), the middle-range hybrid HISS and plain r²SCAN. Each has its own band edges and its own curves, along the line between the two charges' minima. A small v is a vacancy. HSE06's levels passed their lab check, missing 55 measured ones, mostly in Si, Ge and GaN, by 0.13 eV on average (10% of the gap), while HISS's and r²SCAN's failed it. HSE06's differences within a host missed by 0.14 eV, nearly their own mean size, its only three in oxides were about 0.4 eV too shallow, and no gate oxide or silicon nitride was checked."], "members": [{"member": "Si_N", "note": "+4 is never the stable charge. Its own record has further notes. In Si_N(+4), Si has left its site.", "HSE06": 2.06, "DD-r²SCAN": 2.47, "HISS": 2.52, "r²SCAN": 1.35}, {"member": "Ge_N", "note": "+4 is never the stable charge. Its own record has further notes.", "HSE06": 1.5, "DD-r²SCAN": 1.86, "HISS": 1.91, "r²SCAN": 0.76}, {"member": "Sb_N", "note": "+5 is never the stable charge. +4 is never the stable charge. Its own record has further notes.", "HSE06": 0.87, "DD-r²SCAN": 1.27, "HISS": 1.19, "r²SCAN": 0.29}], "agreement": {"margin": 0.03, "all methods": {"on_each_member's_sign": {"agree": 3, "disagree": 0}, "on_each_pair's_order": {"agree": 3, "disagree": 0}}, "DD-r²SCAN against HSE06": {"on_each_member's_sign": {"agree": 3, "disagree": 0}, "on_each_pair's_order": {"agree": 3, "disagree": 0}, "mean_difference": 0.39, "mean_absolute_difference_as_percent_of_the_mean_size": 26.4, "mean_absolute_difference_in_changes_between_members_as_percent_of_their_mean_size": 4.2}, "HISS against HSE06": {"on_each_member's_sign": {"agree": 3, "disagree": 0}, "on_each_pair's_order": {"agree": 3, "disagree": 0}, "mean_difference": 0.397, "mean_absolute_difference_as_percent_of_the_mean_size": 26.9, "mean_absolute_difference_in_changes_between_members_as_percent_of_their_mean_size": 11.8}, "r²SCAN against HSE06": {"on_each_member's_sign": {"agree": 3, "disagree": 0}, "on_each_pair's_order": {"agree": 3, "disagree": 0}, "mean_difference": -0.677, "mean_absolute_difference_as_percent_of_the_mean_size": 45.8, "mean_absolute_difference_in_changes_between_members_as_percent_of_their_mean_size": 13.4}}}, {"quantity": "the mean of the two charges' relaxation energies, in eV", "methods_and_checks": ["DFT, in supercells of 120 to 224 sites, with the screened hybrid HSE06, r²SCAN with 1/ε∞ of exact exchange (DD-r²SCAN), the middle-range hybrid HISS and plain r²SCAN. Each has its own band edges and its own curves, along the line between the two charges' minima. A small v is a vacancy. These missed their lab check: 20 in HSE06, mostly in GaN, were too large by 0.17 eV on average (53% of their mean), as an offset and not a factor, though changes within a host were good to 28%."], "members": [{"member": "Si_N", "note": "+4 is never the stable charge. Its own record has further notes. In Si_N(+4), Si has left its site.", "HSE06": 1.77, "DD-r²SCAN": 1.88, "HISS": 1.95, "r²SCAN": 1.72}, {"member": "Ge_N", "note": "+4 is never the stable charge. Its own record has further notes.", "HSE06": 1.63, "DD-r²SCAN": 1.75, "HISS": 1.83, "r²SCAN": 1.57}, {"member": "Sb_N", "note": "+5 is never the stable charge. +4 is never the stable charge. Its own record has further notes.", "HSE06": 1.16, "DD-r²SCAN": 1.28, "HISS": 1.33, "r²SCAN": 1.15}], "agreement": {"margin": 0.03, "all methods": {"on_each_member's_sign": {"agree": 3, "disagree": 0}, "on_each_pair's_order": {"agree": 3, "disagree": 0}}, "DD-r²SCAN against HSE06": {"on_each_member's_sign": {"agree": 3, "disagree": 0}, "on_each_pair's_order": {"agree": 3, "disagree": 0}, "mean_difference": 0.117, "mean_absolute_difference_as_percent_of_the_mean_size": 7.7, "mean_absolute_difference_in_changes_between_members_as_percent_of_their_mean_size": 1.6}, "HISS against HSE06": {"on_each_member's_sign": {"agree": 3, "disagree": 0}, "on_each_pair's_order": {"agree": 3, "disagree": 0}, "mean_difference": 0.183, "mean_absolute_difference_as_percent_of_the_mean_size": 12.1, "mean_absolute_difference_in_changes_between_members_as_percent_of_their_mean_size": 4.9}, "r²SCAN against HSE06": {"on_each_member's_sign": {"agree": 3, "disagree": 0}, "on_each_pair's_order": {"agree": 3, "disagree": 0}, "mean_difference": -0.04, "mean_absolute_difference_as_percent_of_the_mean_size": 2.6, "mean_absolute_difference_in_changes_between_members_as_percent_of_their_mean_size": 8.2}}}, {"quantity": "the classical barrier to capturing a hole, in eV, where the level is in the gap and the curves give one under 2.5", "methods_and_checks": ["DFT, in supercells of 120 to 224 sites, with the screened hybrid HSE06, r²SCAN with 1/ε∞ of exact exchange (DD-r²SCAN), the middle-range hybrid HISS and plain r²SCAN. Each has its own band edges and its own curves, along the line between the two charges' minima. A small v is a vacancy. These missed their lab check: half of 16 in HSE06 were 0.12 to 2.3 eV where the measured activation energy is under 0.09, so a high one doesn't show that the real capture is slow."], "members": [{"member": "Si_N", "note": "+4 is never the stable charge. Its own record has further notes. In Si_N(+4), Si has left its site.", "HSE06": 0.01, "DD-r²SCAN": 0.04, "HISS": 0.03}, {"member": "Ge_N", "note": "+4 is never the stable charge. Its own record has further notes.", "HSE06": 0.05, "DD-r²SCAN": 0.0, "HISS": 0.0}, {"member": "Sb_N", "note": "+5 is never the stable charge. +4 is never the stable charge. Its own record has further notes.", "HSE06": 0.03, "DD-r²SCAN": 0.0, "HISS": 0.01}]}]}